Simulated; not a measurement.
{"formula": "NaAgRhF6", "space_group": "P4_2nm", "property": "relaxed structure and formation energy", "method": {"name": "r²SCAN", "program": "dft", "known_error": "On oxides and halides in our tests, it missed measured formation enthalpies by 0.07 eV per atom and volumes by 1% on average. Its competing phases and elements may have used any of our builds. Put on one zero, their energies agreed within 0.13 meV per atom in nine of ten, but about one magnetic run in fifty ended in another state."}, "notes": ["A learned potential took the relaxation's first steps, and DFT finished it. No distortion of lower symmetry was looked for, except any that an order of spins or orbitals brings, so the crystal may be unstable against one.", "The hull is built from a list of measured and predicted phases of these elements, in the same method. Most of those were relaxed by a learned potential and then loosely by DFT, which in a few left the potential's cell as it was.", "In our tests the cohesive energies of 22 transition metals missed by 0.4 eV per atom on average, and a compound carries its elements' errors in proportion.", "The states at the Fermi level are averaged over about 0.1 eV.", "A label such as F1 counts that element's sites, in the structure's order.", "The formation energy is relative to bcc Na, fcc Ag, fcc Rh and F₂ molecules.", "Our list of phases has no other structure of this formula, so none was compared.", "Without a U, r²SCAN can turn an insulating oxide or halide with moments into a metal.", "The calculation leaves out spin–orbit coupling, which is strong on Rh, and can change or remove the moments, and with them the order and any gap.", "r²SCAN can give a metal moments that are too large, or that the real one lacks, and can choose the wrong order."], "values": {"formation_energy_eV_per_atom": -1.962, "energy_above_hull_meV_per_atom": 0, "cohesive_energy_eV_per_atom": 3.59, "band_gap_eV": 0.0, "states_at_fermi_level_per_eV_per_atom": 0.34, "unenhanced_sommerfeld_coefficient_mJ_per_K2_per_mol_of_atoms": 0.8, "density_g_per_cm3": 4.57, "volume_Å3_per_atom": 14.05, "magnetic_order": "ferromagnetic", "kind_of_order_is_decided_in_this_method": true, "net_moment_μB_per_formula_unit": 1.0, "dimensions_of_bonding": 3, "is_polar": true, "nearest_neighbours_Å": {"Rh–F": 1.93, "Na–F": 2.24, "Ag–F": 2.25}, "neighbours": {"Na": "6 F (2 at 2.24, 2 at 2.28 and 2 at 2.31 Å) [NaF₆ octahedron, angles 68 to 102°]", "Ag": "6 F (2 at 2.25, 2 at 2.32 and 2 at 2.40 Å) [AgF₆ octahedron, angles 66 to 104°]", "Rh": "6 F (2 at 1.93, 2 at 1.94 and 2 at 1.96 Å) [RhF₆ octahedron, angles 82 to 97°]", "F1": "1 Rh at 1.96 Å, 1 Ag at 2.25 Å and 1 Na at 2.31 Å", "F2": "1 Rh at 1.94 Å, 1 Na at 2.24 Å and 1 Ag at 2.40 Å", "F3": "1 Rh at 1.93 Å, 1 Na at 2.28 Å and 1 Ag at 2.32 Å"}, "shortest_distances_of_other_pairs_Å": {"Na–Ag": 3.33, "Na–Rh": 3.4, "Ag–Rh": 3.46}, "lowest_mixture_of_other_formulas": [{"formula": "Ag2RhF6", "space_group": "P4_2/mnm", "share_of_atoms": 0.5, "formation_energy_eV_per_atom": -1.543, "structure_is_from": "OQMD"}, {"formula": "Na2RhF6", "space_group": "P4_2/mnm", "share_of_atoms": 0.5, "formation_energy_eV_per_atom": -2.378, "structure_is_by_analogy": true}], "energy_above_that_mixture_meV_per_atom": -1}, "structure": {"cell": {"a": 4.986, "c": 10.178}, "sites": [["Na", "2a", 0, 0, 0], ["Ag", "2a", 0, 0, 0.3268], ["Rh", "2a", 0, 0, 0.6664], ["F", "4c", 0.1819, 0.1819, 0.8114], ["F", "4c", 0.184, 0.184, 0.5248], ["F", "4c", 0.2261, 0.2261, 0.1607]], "relaxed_in": "r²SCAN", "before_relaxation": {"source": "a calculated one from the Alexandria database", "space_group": "P4_2nm", "cell": {"a": 5.111, "c": 10.363}, "sites": [["Na", "2a", 0, 0, 0], ["Ag", "2a", 0, 0, 0.3266], ["Rh", "2a", 0, 0, 0.6659], ["F", "4c", 0.1805, 0.1805, 0.8099], ["F", "4c", 0.1831, 0.1831, 0.5249], ["F", "4c", 0.2284, 0.2284, 0.1615]]}}, "notes_on_the_results": {"notes": ["Through its 6 F, Na shares edges with 1 Ag and 1 Rh, and corners with 4 Ag and 4 Rh. Through its 6 F, Ag shares edges with 1 Na and 1 Rh, and corners with 4 Na and 4 Rh. Through its 6 F, Rh shares edges with 1 Na and 1 Ag, and corners with 4 Na and 4 Ag.", "The relaxed crystal is itself among the listed phases, one from Alexandria."]}, "run_times": {"relaxation_and_ground_state": ["The learned potential PET-MAD, first guess at the structure, which DFT may not use (18 atoms): 12 s on 4 vCPUs (Intel Xeon).", "r²SCAN single point, 6 runs (18 atoms): from 14 s (64 k-points, light settings) to 36 s (64 k-points, spin-polarised, light settings) on 4 vCPUs (Intel Xeon), summing to 2.8 min.", "r²SCAN single point, 13 runs (spin-polarised): from 8 s (36 atoms, 32 k-points, light settings) to 40 s (18 atoms, 400 k-points) on 16 vCPUs, summing to 5.4 min.", "r²SCAN relaxation, 4 runs (spin-polarised): from 25 s to 59 s (both of those: 36 atoms, 72 k-points, 6 steps) on 16 vCPUs, summing to 2.6 min.", "r²SCAN single point with band energies, 2 runs (18 atoms, 400 k-points, spin-polarised): 36 s (bands at 3 k-points) and 45 s (bands at 93 k-points) on 16 vCPUs (Intel Xeon).", "Together these used 2.7 vCPU-hours."]}}